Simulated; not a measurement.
{"formula": "Be2SiO4", "space_group": "R-3", "property": "relaxed structure and ground state", "method": {"name": "vdW-DF2", "program": "VASP 6.6.1", "in_general": "The crystal is relaxed with density functional theory in VASP, a plane-wave PAW code, using vdW-DF2, a nonlocal van der Waals functional, with spin. DFT starts from a learned potential's guess (PET-MAD or PET-OMat) where that lies near the starting structure, and from the starting structure too where the guess goes far. A few collinear magnetic orders are tried wherever a moment survives, and the relaxation keeps the starting symmetry unless such an order lowers it. All this is at 0 K, for perfectly ordered crystals, without zero-point energy, spin–orbit coupling or a Hubbard U. VASP gives the energies, forces and stresses, and our own optimiser moves the atoms and the cell, with the stress corrected for the finite cutoff."}, "values": {"volume_Å3_per_atom": 9.25, "density_g_per_cm3": 2.82, "formation_energy_eV_per_atom": -3.05, "band_gap_eV": 5.68, "least_direct_gap_eV": 5.71, "magnetic_order": "none"}, "structure": {"cell": {"a": 12.661, "c": 8.393}, "sites": [["Be", "18f", 0.0152, 0.2097, 0.4156], ["Be", "18f", 0.0167, 0.2111, 0.0844], ["Si", "18f", 0.0152, 0.2107, 0.7499], ["O", "18f", -0.0003, 0.6667, 0.5834], ["O", "18f", 0.0859, 0.2082, 0.585], ["O", "18f", 0.0874, 0.2093, 0.2497], ["O", "18f", 0.0866, 0.2091, 0.9151]], "relaxed_in": "vdW-DF2", "starting_structure": "a measured one from the Crystallography Open Database", "before_relaxation": {"space_group": "R-3", "cell": {"a": 12.472, "c": 8.251}, "sites": [["Be", "18f", 0.0159, 0.2102, 0.4156], ["Be", "18f", 0.0178, 0.2119, 0.0846], ["Si", "18f", 0.016, 0.2116, 0.7499], ["O", "18f", 0.0001, 0.6672, 0.5834], ["O", "18f", 0.0866, 0.2089, 0.5849], ["O", "18f", 0.0885, 0.2097, 0.2497], ["O", "18f", 0.0878, 0.2101, 0.915]]}}, "measured": ["Measured at an unlisted temperature: a = 12.472 Å and c = 8.251 Å (Downs and Gibbs, American Mineralogist 72, 769, 1987; COD 9001088). The relaxed volume is 4.8% larger. In the measured cell, the relaxed fractional coordinates put every atom within 0.02 Å of its measured place."], "notes_on_the_results": {"notes": ["Relaxed Be₂SiO₄: space group R-3, 42 atoms in the primitive cell, 9.25 Å³ per atom, 2.82 g/cm³", "Neighbours: Be1 and Be2 have 4 O at 1.66 to 1.69 Å [BeO₄ tetrahedron, angles 108 to 115°]. Si has 4 O at 1.66 Å [SiO₄ tetrahedron]. O1, O2, O3 and O4 have 1 Si at 1.66 Å and 2 Be at 1.66 to 1.69 Å. The shortest Be–Be distance is 2.78 Å, Be–Si 2.81 Å and Si–Si 3.79 Å.", "Formation energy: −3.050 eV per atom, from hcp Be (space group P6_3/mmc), Si (space group Fd-3m) and O₂ molecules.", "Magnetism: no moments survive from a start with parallel spins.", "Band gap (vdW-DF2): 5.68 eV, indirect, from a point near k = (0, 0, 0.39) to Γ. At their nearest, the two edges' k-points lie 0.29 Å⁻¹ apart. The least direct gap is 5.71 eV, at Γ. Here k is in the reciprocal axes of the conventional cell."]}, "run_times": {"this_calculation": ["The learned potential PET-MAD, first guess at the structure, which DFT may not use (42 atoms): 22 s on 4 vCPUs (AMD EPYC).", "VASP, vdW-DF2 single point, 2 runs (42 atoms): 1.9 min (3×3×3 k-mesh, spin-polarised, light settings) and 3.9 min (4×4×4 k-mesh) on 32 vCPUs.", "The learned potential PET-OMat, finite-difference Hessian to precondition DFT's relaxation (42 atoms): 11 s on 4 vCPUs (Intel Xeon).", "VASP, vdW-DF2 relaxation (42 atoms, 3×3×3 k-mesh, 4 steps): 3.2 min on 32 vCPUs (Intel Xeon).", "VASP, vdW-DF2 single point with band energies (42 atoms, 3×3×3 k-mesh, bands at 67 k-points): 8.7 min on 32 vCPUs (AMD EPYC).", "Together these used 9.5 vCPU-hours."]}}